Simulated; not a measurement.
{"material": "BaPdAs", "space_group": "P-6m2 (187)", "method": "Plane-wave PAW DFT in our DFT code, on a perfect, fully ordered crystal, which may really be disordered, or stable only at another pressure or temperature. The main method, r²SCAN, relaxed it at 0 K within its space group, and searched its primitive cell for a lower electronic or magnetic state. Its Fermi surface is in r²SCAN, PBEsol, LAK (the meta-GGA of Lebeda, Aschebrock and Kümmel), HSE06 and r²SCAN with spin–orbit coupling, all from that structure and any moments, with no further search. Spin–orbit coupling is left out unless it's named. The interpolated bands were cut into sheets at a row of energies, for a thermal mean at 295 K, and Chambers's formula was summed over the electrons' semiclassical orbits on them, without magnetic breakdown. Except in any section on phonons, the scattering isn't calculated. Every state is assumed to have either the same mean free path λ or the same relaxation time, whose size then cancels from the weak-field Hall coefficient. The Hall tensors for assumed scattering in r²SCAN, PBEsol, LAK, HSE06 and r²SCAN with spin–orbit coupling, at 295 and 0 K, and any bands' parts of them, come instead from further runs, in which our own code summed the weak-field limit of Chambers's formula over the sheets' triangles, with no orbits. Those sheets were cut at the usual accuracy.", "definitions": "The Hall tensor R is that of E = (R B) × J, and is negative for electrons. Its mean is a third of its trace. The Hall density is 1/|eR|, from that mean, and counts the carriers only for a single round pocket. ρλ is the resistivity times an equal path, and its mean is that of the mean conductivity. The Hall mobility is the size of the mean R over the mean resistivity, so in an anisotropic metal it mixes directions. It's left out where the anisotropy is extreme, or puts it above the mobility for every choice of axes. The ballistic conductance is per area of the named plane. x lies along a, y in the plane of a and b, and z at right angles to both.", "tests": "Our tests, as shares of a Hall tensor's largest component (or of 0.5e-10 m³/C, if that is more), for assumed scattering: in the main method, finer meshes and sheets moved about 4,000 metals' tensors at 0 K by a median 0.3%, about one in 100 by over 10%, and the worst by 56%. Our own sum over the triangles stands in for the orbits where the usual sheets failed, where ρλ differs over tenfold between directions, or where the tensors at 0 and 295 K lie very far apart. In PBEsol, VASP with BoltzTraP2 repeated 131 cells of up to 8 atoms within a median 2.5% for equal paths and 5% for equal times, though a tenth were over about 20% off, and the worst 73%. The finer settings moved the mean transverse magnetoresistance at 100 T nm by a median 0.3% of itself and up to 20%, where it's over 0.001%. HSE06's k-mesh is twice as coarse as the others', and neither it nor the phonons' meshes were tested.", "lab_check": "Our Hall coefficients missed their lab check, which was fixed beforehand for equal paths. In 15 nonmagnetic compounds at room temperature, two of them silicides and none an aluminide, the main method's differed from the measured ones by a median 59%, with one sign wrong, and 5 of 14 elements' signs were wrong too. For equal times the compounds' differed by 57%, with no sign wrong. With the phonons' own scattering they differed by 39%, with no sign wrong, in the 14 that gave a value. Most of the measurements are of films or were read off figures, and three doubtful ones were left out. Other studies of three of our worst misses, which we looked for only afterwards, differ from those used by up to tenfold and lie nearer to ours, so these figures may overstate our errors up to twofold.", "doubts": ["Dispersion may matter to its structure, and was left out, so any weakly bound layers or chains may lie too far apart.", "Some of these results are doubtful; see the notes after them."], "with_the_phonons'_scattering": {"method": "The linearised Boltzmann equation was solved at 295 K, at each functional's own 0 K lattice and without spin–orbit coupling, with harmonic phonons and their couplings from density-functional perturbation theory. It leaves out thermal expansion, anharmonicity, defects and all other scattering. The mean free path is ρλ over the resistivity, averaged over three axes.", "by_method": {"r²SCAN": {"Hall_coefficient_1e-10_m3_C": {"field along a": 4.39, "field along c": 5.62, "mean": 4.8}, "resistivity_uohm_cm": {"along a": 21.0, "along c": 400.0, "mean": 30.7}, "mean_free_path_nm": 5.01, "Hall_mobility_cm2_V_s": 16.0, "cell_lengths_A": [4.358, 4.358, 4.782]}, "PBEsol": {"Hall_coefficient_1e-10_m3_C": {"field along a": 3.52, "field along c": 5.35, "mean": 4.13}, "resistivity_uohm_cm": {"along a": 23.9, "along c": 357.0, "mean": 34.6}, "mean_free_path_nm": 4.19, "Hall_mobility_cm2_V_s": 12.0, "cell_lengths_A": [4.311, 4.311, 4.71]}, "RPBE": {"Hall_coefficient_1e-10_m3_C": {"field along a": 4.71, "field along c": 5.7, "mean": 5.04}, "resistivity_uohm_cm": {"along a": 24.9, "along c": 403.0, "mean": 36.2}, "mean_free_path_nm": 4.3, "Hall_mobility_cm2_V_s": 14.0, "cell_lengths_A": [4.434, 4.434, 4.856]}}, "the_resistivity's_lab_check": "This method missed its lab check. At room temperature the main method differed from the measured phonon-limited resistivities of 10 compounds by a factor of 1.6 on average (7 too low). Studies of one compound can differ by 70%. It differed from 16 less certain values, most of which include defects' resistance, by a factor of 1.9 on average (15 too low)."}, "Hall_coefficient_at_295_K_for_assumed_scattering_1e-10_m3_C": {"r²SCAN": {"equal_mean_free_paths": {"field along a": 8.34, "field along c": 5.24, "mean": 7.31}, "equal_relaxation_times": {"field along a": 3.33, "field along c": 5.21, "mean": 3.95}}, "PBEsol": {"equal_mean_free_paths": {"field along a": 7.4, "field along c": 5.15, "mean": 6.65}, "equal_relaxation_times": {"field along a": 3.13, "field along c": 5.28, "mean": 3.85}}, "LAK": {"equal_mean_free_paths": {"field along a": 9.81, "field along c": 5.28, "mean": 8.3}, "equal_relaxation_times": {"field along a": 3.67, "field along c": 5.04, "mean": 4.13}}, "HSE06": {"equal_mean_free_paths": {"field along a": 10.7, "field along c": 5.25, "mean": 8.87}, "equal_relaxation_times": {"field along a": 3.67, "field along c": 4.94, "mean": 4.09}}, "r²SCAN with spin–orbit coupling": {"equal_mean_free_paths": {"field along a": 8.25, "field along c": 5.23, "mean": 7.24}, "equal_relaxation_times": {"field along a": 3.27, "field along c": 5.22, "mean": 3.92}}}, "its_mean_for_equal_paths": {"sign": "All 5 methods with a value have it positive, though they share that assumption.", "range_across_methods_1e-10_m3_C": 2.22, "as_percent_of_their_mean_size": 29.0}, "from_that_mean": {"r²SCAN": {"sign": "as of holes", "Hall_density_1e22_per_cm3": 0.854, "Hall_density_per_atom": 0.224, "Hall_mobility_for_each_nm_of_path_cm2_V_s": 4.0}, "PBEsol": {"sign": "as of holes", "Hall_density_1e22_per_cm3": 0.938, "Hall_density_per_atom": 0.246, "Hall_mobility_for_each_nm_of_path_cm2_V_s": 3.77}, "LAK": {"sign": "as of holes", "Hall_density_1e22_per_cm3": 0.752, "Hall_density_per_atom": 0.197, "Hall_mobility_for_each_nm_of_path_cm2_V_s": 4.33}, "HSE06": {"sign": "as of holes", "Hall_density_1e22_per_cm3": 0.704, "Hall_density_per_atom": 0.184, "Hall_mobility_for_each_nm_of_path_cm2_V_s": 4.52}, "r²SCAN with spin–orbit coupling": {"sign": "as of holes", "Hall_density_1e22_per_cm3": 0.862, "Hall_density_per_atom": 0.226, "Hall_mobility_for_each_nm_of_path_cm2_V_s": 3.97}}, "by_band_in_r²SCAN_for_equal_paths": {"about": "The bands near the Fermi level, upwards in energy, but for those with next to no part. Two that a screw axis sticks together on a face of the zone count as one.", "bands": [{"percent_of_the_conductivity": 29.7, "part_of_the_mean_Hall_coefficient_1e-10_m3_C": 0.731}, {"percent_of_the_conductivity": 70.3, "part_of_the_mean_Hall_coefficient_1e-10_m3_C": 6.58}]}, "magnetoresistance": {"about": "The rise of the resistivity in a field, in % and to no finer than 0.001, for equal paths. It depends only on the field times the path. A mean is over fields and currents along x, y and z. These values have no lab check.", "transverse_mean": {"r²SCAN": {"100 T nm": 0.19, "1000 T nm": 13.0}, "PBEsol": {"100 T nm": 0.19, "1000 T nm": 12.0}, "LAK": {"100 T nm": 0.24, "1000 T nm": 17.0}, "HSE06": {"100 T nm": 0.29, "1000 T nm": 21.0}, "r²SCAN with spin–orbit coupling": {"100 T nm": 0.2, "1000 T nm": 13.0}}, "longitudinal_mean": {"r²SCAN": {"100 T nm": 0.091, "1000 T nm": 2.9}, "PBEsol": {"100 T nm": 0.091, "1000 T nm": 2.9}, "LAK": {"100 T nm": 0.12, "1000 T nm": 4.0}, "HSE06": {"100 T nm": 0.15, "1000 T nm": 4.9}, "r²SCAN with spin–orbit coupling": {"100 T nm": 0.087, "1000 T nm": 2.8}}, "in_r²SCAN_at_100_T_nm": {"field along x": {"current along x": 0.015, "current along y": 0.016, "current along z": 0.41}, "field along y": {"current along x": 0.016, "current along y": 0.015, "current along z": 0.41}, "field along z": {"current along x": 0.14, "current along y": 0.14, "current along z": 0.24}}}, "Fermi_surface": {"r²SCAN": {"rho_lambda_1e-16_ohm_m2": {"along a": 12.9, "along c": 111.0, "mean": 18.3}, "mean_speed_1e5_m_s": 6.88, "ballistic_conductance_1e15_S_m2": {"(0001)": 0.118, "(10-10)": 0.5, "(11-20)": 0.508, "(10-11)": 0.406}}, "PBEsol": {"rho_lambda_1e-16_ohm_m2": {"along a": 12.6, "along c": 86.7, "mean": 17.6}, "mean_speed_1e5_m_s": 6.31, "ballistic_conductance_1e15_S_m2": {"(0001)": 0.139, "(10-10)": 0.514, "(11-20)": 0.522, "(10-11)": 0.423}}, "LAK": {"rho_lambda_1e-16_ohm_m2": {"along a": 13.3, "along c": 155.0, "mean": 19.2}, "mean_speed_1e5_m_s": 7.22, "ballistic_conductance_1e15_S_m2": {"(0001)": 0.0985, "(10-10)": 0.481, "(11-20)": 0.489, "(10-11)": 0.387}}, "HSE06": {"rho_lambda_1e-16_ohm_m2": {"along a": 13.6, "along c": 189.0, "mean": 19.6}, "mean_speed_1e5_m_s": 8.38, "ballistic_conductance_1e15_S_m2": {"(0001)": 0.0892, "(10-10)": 0.472, "(11-20)": 0.48, "(10-11)": 0.378}}, "r²SCAN with spin–orbit coupling": {"rho_lambda_1e-16_ohm_m2": {"along a": 12.9, "along c": 110.0, "mean": 18.3}, "mean_speed_1e5_m_s": 6.84, "ballistic_conductance_1e15_S_m2": {"(0001)": 0.118, "(10-10)": 0.5, "(11-20)": 0.509, "(10-11)": 0.407}}}, "at_0_K": {"Hall_coefficient_1e-10_m3_C": {"r²SCAN": {"equal_mean_free_paths": {"field along a": 8.4, "field along c": 5.24, "mean": 7.35}, "equal_relaxation_times": {"field along a": 3.37, "field along c": 5.18, "mean": 3.98}}}, "largest_change_of_a_component_with_finer_meshes_and_sheets_in_r²SCAN": {"equal_mean_free_paths": {"1e-10_m3_C": 0.02, "percent_of_the_largest_component": 0.2}, "equal_relaxation_times": {"1e-10_m3_C": 0.007, "percent_of_the_largest_component": 0.1}}}, "copper_calculated_likewise": {"Hall_coefficient_at_295_K_1e-10_m3_C": {"with_the_phonons'_scattering": {"r²SCAN": -0.399, "PBEsol": -0.389, "RPBE": -0.477}, "equal_mean_free_paths": {"r²SCAN": -0.357, "PBEsol": -0.358, "LAK": -0.35, "HSE06": -0.375}, "equal_relaxation_times": {"r²SCAN": -0.452, "PBEsol": -0.453, "LAK": -0.444, "HSE06": -0.472}}, "transverse_magnetoresistance_at_100_T_nm_percent": {"r²SCAN": 0.027, "PBEsol": 0.027, "LAK": 0.027, "HSE06": 0.028}}, "structure_in_r²SCAN": {"conventional_cell": {"lengths_A": [4.3575, 4.3575, 4.7815], "angles_deg": [90.0, 90.0, 120.0]}, "primitive_vectors_A": [[4.3575, 0.0, 0.0], [-2.1788, 3.7737, 0.0], [0.0, 0.0, 4.7815]], "fractional_sites": [["Ba", 0.0, 0.0, 0.0], ["Pd", 0.3333, 0.6667, 0.5], ["As", 0.6667, 0.3333, 0.5]]}, "notes_on_the_results": {"doubts": ["In HSE06 the program warned of a possible lower state, with a gap or unpaired spins, though true metals can get that warning too. None was searched for.", "In r²SCAN its ρλ differs 8.6-fold between directions, so a polycrystal's Hall coefficient can lie far from this mean."]}, "run_times": ["r²SCAN relaxation of the crystal, with a search for lower electronic states, in our DFT code (3 atoms): 89 s on 32 vCPUs (Intel Xeon).", "r²SCAN Fermi sheets at 295 K, with their orbits in a magnetic field, in our DFT code (3 atoms): 12 s on 16 vCPUs (AMD EPYC 9R45).", "r²SCAN Fermi sheets at 0 K, with their orbits in a magnetic field, in our DFT code, 2 runs (3 atoms): 13 s each on 16 vCPUs (AMD EPYC, AMD EPYC 9755).", "PBEsol Fermi sheets at 295 K, with their orbits in a magnetic field, in our DFT code (3 atoms): 15 s on 16 vCPUs (Intel Xeon).", "LAK Fermi sheets at 295 K, with their orbits in a magnetic field, in our DFT code (3 atoms): 16 s on 16 vCPUs (AMD EPYC).", "HSE06 Fermi sheets at 295 K, with their orbits in a magnetic field, in our DFT code (3 atoms): 33 s on 16 vCPUs (Intel Xeon).", "r²SCAN with spin–orbit coupling Fermi sheets at 295 K, with their orbits in a magnetic field, in our DFT code (3 atoms): 71 s on 16 vCPUs (Intel Xeon).", "r²SCAN phonons and their Hall coefficient, in our DFT code (3 atoms): 396 s on 32 vCPUs (AMD EPYC 9755).", "PBEsol relaxation of the crystal, with a search for lower electronic states, in our DFT code (3 atoms): 20 s on 32 vCPUs (AMD EPYC).", "PBEsol phonons and their Hall coefficient, in our DFT code (3 atoms): 231 s on 32 vCPUs (Intel Xeon).", "RPBE relaxation of the crystal, with a search for lower electronic states, in our DFT code (3 atoms): 29 s on 32 vCPUs (AMD EPYC).", "RPBE phonons and their Hall coefficient, in our DFT code (3 atoms): 198 s on 32 vCPUs (AMD EPYC).", "r²SCAN Fermi sheets at 295 K, for the sum over their triangles, in our DFT code (3 atoms): 29 s on 16 vCPUs (AMD EPYC).", "PBEsol Fermi sheets at 295 K, for the sum over their triangles, in our DFT code (3 atoms): 17 s on 16 vCPUs (AMD EPYC).", "LAK Fermi sheets at 295 K, for the sum over their triangles, in our DFT code (3 atoms): 59 s on 16 vCPUs (Intel Xeon).", "HSE06 Fermi sheets at 295 K, for the sum over their triangles, in our DFT code (3 atoms): 103 s on 16 vCPUs (Intel Xeon).", "r²SCAN with spin–orbit coupling Fermi sheets at 295 K, for the sum over their triangles, in our DFT code (3 atoms): 140 s on 16 vCPUs (Intel Xeon).", "r²SCAN Fermi sheets at 0 K, for the sum over their triangles, in our DFT code (3 atoms): 10 s on 16 vCPUs (AMD EPYC)."]}